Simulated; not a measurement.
{"formula": "BaZn3V2O8(OH)2", "space_group": "R-3m", "property": "point defect", "of": {"defect": "Si on V's site"}, "method": {"name": "r²SCAN supercell at one k-point, searched from several starting structures in PBEsol, relaxed in VASP, given its energies by single points in our DFT code, corrected for its size, and set against HSE06's band edges", "program": "VASP 6.6.1 for the supercells' structures, with our DFT code for their energies, our DFT code for the band edges and the permittivity, and pydefect 0.10.1 for the correction", "known_error": "Twenty-four acceptors' levels were 0.26 eV from measured ones on average, and mostly too deep, and localised holes were up to 0.8 eV too deep; formation energies were 0.5 eV off for Schottky and Frenkel pairs, nearly all in halides, and a like calculation of neutral oxygen vacancies was 0.8 eV off. All those tests but the oxygen vacancies' had VASP's energies for the supercells, and not our DFT code's. The cells weren't relaxed again in our DFT code, which would usually change the energies only slightly. A capture's relaxation and emission peak are more sensitive to that."}, "notes": ["This Si has no valence electron left to give once the defect's charge is −1, so at +1 the further holes are on the host's atoms. Only the nearest neighbours are listed, so longer bonds may be left out. In such a compound of V, HSE06's gap may be too wide as well as too narrow, and the levels' depths err with it. The edges' error also passes into the formation energies of charged states, and of those with a shallow or localised carrier.", "The remaining notes are on the crystal's structure and ground state.", "In our tests on thirteen oxides of pentavalent V, the gap in r²SCAN was from 13% narrower than the measured one to 30% wider, and more often wider."], "caution": "Some of these results are doubtful; see the notes after them.", "structure": {"cell": {"a": 5.941, "c": 20.941}, "sites": [["Ba", "3a", 0, 0, 0], ["Zn", "9d", 0.5, 0, 0.5], ["V", "6c", 0, 0, 0.4121], ["O", "6c", 0, 0, 0.2102], ["O", "6c", 0, 0, 0.3326], ["O", "18h", 0.1607, 0.8393, 0.562], ["H", "6c", 0, 0, 0.2577]], "relaxed_in": "r²SCAN", "starting_structure": "a measured one from the Crystallography Open Database"}, "values": {"host_band_gap_eV": 4.66, "stable_charges": null, "transition_levels": [{"charges": "+1/0", "above_valence_band_eV": null, "below_conduction_band_eV": null}, {"charges": "0/-1", "above_valence_band_eV": 1.25, "below_conduction_band_eV": 3.41, "kind": "hole localised at the defect"}], "formation_energy_with_fermi_level_at_valence_band_top_eV": {"+1": null, "0": 1.82, "-1": 3.07}, "formation_energy_with_fermi_level_in_mid_gap_eV": 0.74, "growth_for_these_energies": {"favours_the_defect": "most", "chemical_potentials_from_elements_at_0_K_eV": {"Si": -7.09, "V": -6.74}, "in_equilibrium_with": ["O₂ gas at 1000 K and 1 bar", "solid Zn(OH)₂ from the Materials Project", "solid Ba₂ZnV₂O₈ from the Materials Project", "solid H₂O from the Materials Project", "solid Zn₂SiO₄ from the Materials Project"]}, "unpaired_electrons": {"+1": null, "0": 1, "-1": 0}, "capture_of_a_carrier": {"charge_before": 0, "captures": "electron", "zero_phonon_line_eV": 3.41, "relaxation_energy_eV": 1.26, "mean_phonon_energy_meV": 109, "huang_rhys_factor": null, "classical_barrier_to_nonradiative_capture_eV": 0.91, "emission_peak_if_radiative_eV": 2.15, "emission_width_at_300_K_eV": 0.89}}, "ground_state": {"method": "r²SCAN", "program": "our DFT code", "energy_above_hull_meV_per_atom": 0, "magnetic_order": "none"}, "notes_on_the_results": {"notes": ["By its imaginary polar vibration the perfect crystal would distort at 0 K, and these numbers are for the undistorted form.", "Charges from +1 to −1 were calculated, in a supercell of 72 atoms whose images lie 9.8 Å apart. There, at one mean-value k-point, away from Γ, VASP relaxed ten defect structures with PBEsol, and then, with r²SCAN, the best at each charge that the defect held. A relaxation stops, often at its first step in the second functional, once it is predicted to gain under 4 meV more in the first or 8 meV in the second, and that gain is counted. One that runs out of steps may have up to 50 meV left. The size correction (after Kumagai and Oba) uses a static permittivity taken as 12 to 54 by axis. In our DFT code's perturbation theory with r²SCAN a polar vibration is imaginary, at 21i cm⁻¹, so the crystal has no static permittivity of its own, and that vibration is taken as real and very soft.", "Aligned by the mean electrostatic potential, HSE06's valence-band top lies 0.90 eV below r²SCAN's, and its conduction-band bottom 0.53 eV above r²SCAN's, whose gap is 3.22 eV with the supercell's settings. Unless it is said below, a deep level stays put while those edges move, so its depth changes by that edge's shift.", "The formation energies and levels are from single points in our DFT code with r²SCAN, at the same k-point, on the structures that VASP relaxed: the perfect cell's and the defect's at charges of +1 and −1, and also as the trapped hole distorts it. The elements' energies are our DFT code's too, as the chemical potentials are. The structures, the spins, the orbitals that decide which states count and the relaxation that follows a capture are VASP's. So are r²SCAN's own gap and band edges above, and the energy by which the perfect crystal traps a carrier, which therefore compares only roughly with the energies here.", "The level (+1/0) isn't settled, since if the localised hole comes out too deep, it comes out too near the valence band. At the level (0/−1) the hole is localised on a single O (one with 2 Ba and 1 Si neighbours). Its energy is taken from the orbital that it empties, in the distorted cell with that orbital filled, since r²SCAN would spread it out, and moves with the valence-band top from r²SCAN to HSE06.", "At a charge of −1, it has 4 O at 1.62 to 1.66 Å, where V had 4 O at 1.67 to 1.74 Å. At a charge of +1, it has 4 O at 1.59 to 1.68 Å, where V had 4 O at 1.67 to 1.74 Å, and lies 0.4 Å off the site, and one O atom has moved 0.9 Å off its site, and two O have formed a bond of 1.58 Å. At a charge of 0 the defect has the localised hole. 78% of its orbital is on one O, with 15% in all on two more O nearby. The first O's bond to Si, of 1.62 Å, lengthens by 0.06 Å, and its 2 bonds to Ba, of 2.90 to 3.46 Å, lengthen by between 0.17 and 0.32 Å.", "At a charge of 0 the defect can capture an electron from the conduction-band bottom, which frees 3.41 eV. The atoms then move, by 4.6 amu^½ Å in mass-weighted distance, and give 1.26 eV to phonons, so the emission peaks at 2.15 eV. Of that relaxation, 0.46 eV is the correction for the cell's size, mostly for the ions' polarisation beyond it. The motion and its forces are only those within the cell. By the forces that set off that motion, the phonons' mean energy is 109 meV, and so the Huang–Rhys factor is 12. That makes the band 0.87 eV wide at half its height in the cold, and 0.89 eV at 300 K. The two states' parabolas cross 0.91 eV up, which is the classical barrier to capture without light. Any error in HSE06's gap passes into these energies. Stiff modes rule the phonons' mean energy, and far softer ones the atoms' motion, so that Huang–Rhys factor can't be trusted. The electron is taken from its band's edge, though by this method it first traps itself in this crystal, by 0.83 eV, which would lower the zero-phonon line by as much. In our tests in GaN, this method's emission peaks were 0.15 to 0.9 eV too low.", "Whether the perfect crystal traps a hole as deeply isn't known.", "H₂ and O₂ are taken as no richer than at 1000 K and 1 bar, and all else is at 0 K. With the Fermi level less than 1.59 eV below the conduction-band bottom its energy is below zero, so it would form until it had pushed the Fermi level back.", "With two or more holes, this defect may have a lower structure than the search found, since two O atoms can then bond, and not every pair was tried. So the values that this is likeliest to change aren't given, and the others are for the structures that were found."]}, "run_times": {"this_property": ["Our DFT code, r²SCAN single point (18 atoms, 50 k-points): 10 s on 4 vCPUs (AMD EPYC).", "Our DFT code, HSE06 single point with band energies (18 atoms, 25 k-points, bands at 3 k-points): 56 s on 16 vCPUs (AMD EPYC).", "Our DFT code, r²SCAN single point with band energies (18 atoms, 108 k-points, bands at 4 k-points): 11 s on 4 vCPUs (AMD EPYC).", "Our DFT code, r²SCAN DFPT Γ-point phonons, permittivity and Born charges with their ground state (18 atoms, 50 k-points, further k-points of its own for the field's response): 32 s on 16 vCPUs (AMD EPYC).", "pydefect, finite-size charge corrections, 17 runs: 2 to 5 s each on 4 vCPUs (AMD EPYC), summing to 45 s.", "Our DFT code, r²SCAN single point, 4 runs (72 atoms, 1 k-point): from 21 s (charged cell) to 30 s on 4 vCPUs (Intel Xeon), summing to 1.7 min.", "Our DFT code, r²SCAN single point with band energies (18 atoms, 108 k-points, bands at 14 k-points): 13 s on 4 vCPUs (Intel Xeon).", "Its runs, timed or not, include those on the perfect crystal, and any on an element, but not those behind its hull of competing phases."]}}